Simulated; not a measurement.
{"formula": "CdGa4Sb4Se", "space_group": "R3m", "property": "doping limits", "method": {"name": "r²SCAN+rVV10 supercells of the charged native defects, at one k-point, corrected for their size, and set against HSE06's band edges", "program": "VASP 6.6.1, with our DFT code for the band edges and the permittivity, and pydefect 0.10.1 for the correction", "known_error": "Where two crystals' limits differed by 0.75 eV or more, the one with the lower value had reached the higher measured carrier density in 26 of 26 p-type pairs, mostly against three oxides, and 36 of 47 n-type ones, and in wide gaps the limits can be too hopeful by 0.7 eV or more."}, "notes": ["A limit is the Fermi level at which the first of these native defects costs nothing, and says nothing of whether a dopant dissolves or is shallow.", "The remaining notes are on the crystal's structure and ground state.", "The ground state's two gaps alone don't show whether spin–orbit coupling has inverted the bands.", "With spin–orbit coupling a gap in r²SCAN+rVV10 is usually too narrow, unless the bands are inverted, so it needn't be nearer the real one than the gap without."], "caution": "Some of these results are doubtful; see the notes after them.", "values": {"host_band_gap_eV": 0.8, "p_type_limit_above_valence_band_eV": -0.47, "n_type_limit_below_conduction_band_eV": -0.04, "growth_for_these_limits": "the best for each doping"}, "structure": {"cell": {"a": 4.312, "c": 53.007}, "sites": [["Cd", "3a", 0, 0, 0], ["Ga", "3a", 0, 0, 0.1981], ["Ga", "3a", 0, 0, 0.3986], ["Ga", "3a", 0, 0, 0.5979], ["Ga", "3a", 0, 0, 0.7982], ["Sb", "3a", 0, 0, 0.1481], ["Sb", "3a", 0, 0, 0.5479], ["Sb", "3a", 0, 0, 0.7481], ["Sb", "3a", 0, 0, 0.9478], ["Se", "3a", 0, 0, 0.3526]], "relaxed_in": "r²SCAN+rVV10", "starting_structure": "a calculated one, made by putting other elements into a structure from the Materials Project or the Crystallography Open Database and relaxing it with the learned potential PET-OMat"}, "ground_state": {"method": "r²SCAN+rVV10", "program": "our DFT code", "energy_above_hull_meV_per_atom": 7, "magnetic_order": "none"}, "notes_on_the_results": {"notes": ["The limits are from vacancies of Cd, Ga, Sb and Se; interstitial Cd, Ga, Sb and Se; the antisites Se on Sb, Se on Cd, Se on Ga, Sb on Cd, Sb on Ga, Cd on Se, Cd on Sb, Ga on Se, Ga on Cd, Sb on Se, Cd on Ga and Ga on Sb. Of the sites of Ga and Sb, only three each were calculated. Net charges are in brackets, with any spin. With its electrons paired, each is taken at its usual charges, or, if it has none, at growing charges of both signs, up to one that is too great for it, and beyond 4 only as far as its ions' full charges lead. Unpaired electrons are tried where one of those states has a level for them. A listed state needn't be the defect's stable one anywhere in the gap, and at a high charge may include carriers that the host traps beside it. The supercell has 70 atoms, and its images lie 11.4 Å apart. There, at one mean-value k-point, away from Γ, VASP relaxed 157 defect structures with PBEsol, and then, with r²SCAN+rVV10, each defect's best at each charge that it held. A relaxation stops, often at its first step in the second functional, once it is predicted to gain under 4 meV more in the first or 8 meV in the second, and that gain is counted. One that runs out of steps may have up to 50 meV left. The size correction (after Kumagai and Oba) uses a static permittivity of 13.3, from our DFT code's perturbation theory with r²SCAN. That functional gives this crystal a direct gap of only 0.47 eV, so the permittivity is a rough one, from a coarse k-mesh that avoids the points of high symmetry.", "Aligned by the mean electrostatic potential, HSE06's valence-band top lies 0.13 eV below r²SCAN+rVV10's, and its conduction-band bottom 0.22 eV above r²SCAN+rVV10's, whose gap is 0.44 eV with the supercell's settings. These values leave out spin–orbit coupling, which narrows the ground state's gap by 0.21 eV. The chemical potentials are bounded by the crystal's competing phases, calculated in our DFT code with r²SCAN+rVV10 at 0 K. Any lower form of its own formula is ignored. These energies put the crystal 7 meV per atom above its competing phases of other formulas, which is within the functional's error, so it is taken as level with them, which narrows the chemical potentials' range or fixes them.", "p-type limit: −0.47 eV, counted from the valence-band top into the gap, and so inside the band. Only with the Fermi level there would Se on Sb (+) and Sb on Ga (2+) cost nothing. This is with chemical potentials, counted from the elements at 0 K, of 0.00 eV for Cd, −0.22 eV for Ga, −0.19 eV for Sb and −1.45 eV for Se, in equilibrium with elemental Cd, solid CdSe from the Materials Project and solid GaSb from the Materials Project.", "In that growth, with the Fermi level at the valence-band top, the formation energies, in the order in which the donors would pin it, are 0.47 eV for Se on Sb (+), 0.95 eV for Sb on Ga (2+), 0.55 eV for Ga on Cd (+), 1.28 eV for interstitial Cd (2+), 2.55 eV for Cd on Sb (3+), 3.04 eV for the Sb vacancy (3+), 2.06 eV for Cd on Se (2+), 3.14 eV for interstitial Sb (3+), 2.10 eV for the Se vacancy (2+), 2.15 eV for Cd on Sb (2+, spin 1/2), 1.25 eV for Sb on Ga (+, spin 1/2), 3.76 eV for Ga on Se (3+), 1.39 eV for interstitial Ga (+), 2.98 eV for the Sb vacancy (2+, spin 1/2), 3.00 eV for Se on Ga (2+, spin 1/2), 3.09 eV for interstitial Sb (2+, spin 1/2), 1.56 eV for interstitial Cd (+, spin 1/2), 1.82 eV for Cd on Se (+, spin 1/2), 2.14 eV for the Se vacancy (+, spin 1/2), 2.19 eV for Cd on Sb (+), 2.20 eV for Sb on Cd (+), 2.72 eV for the Sb vacancy (+), 2.77 eV for Se on Ga (+), 2.84 eV for Ga on Se (+) and 2.94 eV for interstitial Sb (+). Where a defect costs more at a greater charge, by these energies it never takes that charge with the Fermi level in the gap. Se on Sb (+) has 3 Ga at 2.58 to 2.63 Å and 1 Cd at 2.75 Å, where Sb had 3 Ga at 2.64 Å and 1 Cd at 2.77 Å.", "n-type limit: −0.04 eV, counted from the conduction-band bottom into the gap, and so inside the band. Only with the Fermi level there would the Cd vacancy (2−) and Cd on Ga (−) cost nothing. By HSE06's edges that is too near the edge to tell whether n-type doping is hindered. This is with chemical potentials, counted from the elements at 0 K, of −0.42 eV for Cd, −0.32 eV for Ga, −0.10 eV for Sb and −1.04 eV for Se, in equilibrium with solid CdSe from the Materials Project, solid GaSb from the Materials Project and solid GaSe from the Materials Project.", "In that growth, with the Fermi level at the conduction-band bottom, the formation energies, in the order in which the acceptors would pin it, are 0.07 eV for the Cd vacancy (2−), 0.04 eV for Cd on Ga (−), 0.42 eV for the Ga vacancy (3−), 0.31 eV for Ga on Sb (2−), 0.23 eV for Sb on Se (−), 0.54 eV for the Ga vacancy (2−, spin 1/2), 2.30 eV for the Sb vacancy (4−, spin 1/2), 1.79 eV for the Sb vacancy (3−), 2.23 eV for Cd on Sb (3−), 0.79 eV for Ga on Sb (−, spin 1/2), 1.57 eV for the Se vacancy (2−), 1.95 eV for Cd on Sb (2−, spin 1/2), 2.19 eV for the Sb vacancy (2−, spin 1/2), 2.27 eV for Ga on Se (2−, spin 1/2), 3.57 eV for Ga on Se (3−), 3.26 eV for interstitial Se (2−), 1.72 eV for the Se vacancy (−, spin 1/2), 3.53 eV for Cd on Se (2−), 5.78 eV for interstitial Sb (3−), 2.03 eV for Cd on Sb (−), 2.19 eV for Ga on Se (−), 2.22 eV for the Sb vacancy (−), 2.51 eV for interstitial Sb (−), 3.07 eV for Cd on Se (−, spin 1/2) and 3.61 eV for interstitial Se (−, spin 1/2). Where a defect costs more at a greater charge, by these energies it never takes that charge with the Fermi level in the gap. Around the Cd vacancy (2−), its 3 nearest Se (at first 2.69 Å away) move about 0.2 Å inwards, and its nearest Sb (at first 2.77 Å away) moves about 0.4 Å inwards.", "Interstitial Ga (3+), interstitial Ga (2+), Se on Cd (4+), Se on Cd (2+), Se on Cd (3+), Se on Cd (+), Se on Ga (3+), Sb on Cd (3+), Sb on Cd (2+), Cd on Se (4+), Cd on Se (3+), Cd on Sb (5+), Cd on Sb (4+), Ga on Se (5+), Ga on Se (2+) and Ga on Se (4+) are left out, since each doesn't hold that charge here, and takes electrons from the valence band or from distant atoms. Interstitial Sb (2−), Cd on Se (4−), Cd on Se (3−) and Ga on Cd (−) are left out, since each doesn't hold that charge here, and gives electrons to the conduction band or to distant atoms. Whether a defect holds a charge was tested only in PBEsol or r²SCAN, so a state that is left out might be held with the Fermi level between r²SCAN's band edge and HSE06's. Both limits lie beyond r²SCAN's own band edges, so such a state could pin the Fermi level sooner. A hole or an electron in a wide orbital that is made of a band's own states is taken to move with that band's edge from r²SCAN to HSE06. The formation energies above include that change, which is 0.13 eV for the Se vacancy (+, spin 1/2), 0.27 eV for Cd on Se (2+), 0.27 eV for Cd on Sb (+), 0.53 eV for Ga on Se (+), 0.27 eV for Ga on Se (3+), 0.13 eV for the Sb vacancy (2−, spin 1/2), 0.44 eV for interstitial Sb (3−), 0.44 eV for Cd on Se (2−), 0.22 eV for Cd on Se (−, spin 1/2) and 0.88 eV for Ga on Se (3−).", "The remaining notes are on the crystal's structure and ground state.", "In r²SCAN+rVV10, a gap as narrow as this crystal's is often half the real one, or less."]}, "run_times": {"this_property": ["Our DFT code, r²SCAN single point, 2 runs (10 atoms): 5 s (49 k-points) and 10 s (169 k-points) on 4 vCPUs (AMD EPYC 9R45).", "Our DFT code, r²SCAN single point with band energies, 2 runs (10 atoms, 100 k-points): 11 s (bands at 20 k-points) and 19 s (bands at 55 k-points) on 4 vCPUs.", "Our DFT code, HSE06 single point with band energies (10 atoms, 64 k-points, bands at 3 k-points): 2.7 min on 16 vCPUs (AMD EPYC).", "Our DFT code, r²SCAN single point with band energies (10 atoms, 100 k-points, bands at 4 k-points): 11 s on 4 vCPUs (AMD EPYC).", "Our DFT code, r²SCAN DFPT permittivity and Born charges with their ground state (10 atoms, 25 k-points): 5.5 min on 4 vCPUs (AMD EPYC).", "Our DFT code, r²SCAN DFPT Γ-point phonons with their ground state (10 atoms, 25 k-points): 6.0 min on 16 vCPUs (AMD EPYC).", "pydefect, finite-size charge corrections, 210 runs: 2 to 4 s each on 4 vCPUs, summing to 10 min.", "Its runs, timed or not, include those on the perfect crystal, and any on an element, but not those behind its hull of competing phases."]}}